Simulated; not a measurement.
{"formula": "Eu3InP3", "space_group": "Pnma", "property": "Bader charges", "method": {"name": "r²SCAN+rVV10, with Bader's analysis of the density", "program": "our DFT code", "known_error": "In our tests on over 100 crystals, our DFT code's and VASP's mean charges of an element differed by 0.01 e in the median, and by about 0.3 e at most, in perchlorates, where our DFT code's match a calculation with all the electrons."}, "notes": ["Sites are numbered by element in the order of the structure's list, and are given only where an element's atoms differ by 0.05 e or more.", "A Bader charge is not an oxidation state: in a salt it's usually smaller, and in an alloy it also counts how the atoms share the space.", "Our own script averages the atoms' charges, and gives any maximum of the density on a bond between two like atoms of a non-metal or metalloid to those atoms.", "Electrons between the atoms, as in an electride, count as an atom's unless the density has a maximum there.", "The remaining notes are on the crystal's structure and ground state.", "r²SCAN can make the volume of a compound of divalent Eu 5% too small."], "caution": "The crystal's structure or ground state is in some doubt; see the notes after the results.", "values": {"mean_charges_e": {"Eu": 1.35, "In": 0.66, "P": -1.57}, "charges_of_unlike_sites_e": {"Eu1": 1.39, "Eu2": 1.32, "Eu3": 1.34, "P1": -1.47, "P2": -1.62, "P3": -1.62}, "mean_basin_volumes_Å3": {"Eu": 20.9, "In": 20.1, "P": 31.4}}, "structure": {"cell": {"a": 12.54, "b": 4.23, "c": 13.331}, "sites": [["Eu", "4c", 0.0743, 0.25, 0.1078], ["Eu", "4c", 0.2748, 0.25, 0.2969], ["Eu", "4c", 0.3562, 0.25, 0.0053], ["In", "4c", 0.0493, 0.25, 0.6989], ["P", "4c", 0.052, 0.25, 0.3613], ["P", "4c", 0.0941, 0.25, 0.8884], ["P", "4c", 0.2461, 0.25, 0.6293]], "relaxed_in": "r²SCAN+rVV10", "starting_structure": "a measured one from the Crystallography Open Database"}, "ground_state": {"method": "r²SCAN+rVV10", "program": "our DFT code", "energy_above_hull_meV_per_atom": 20, "magnetic_order": "ferromagnetic"}, "notes_on_the_results": {"notes": ["The remaining notes are on the crystal's structure and ground state.", "r²SCAN puts europium's filled 4f states too high, which often closes a gap, and then makes its magnetic order unreliable. In that functional the crystal's electrons nearly fill whole bands, so the real one may well be a semiconductor.", "r²SCAN+rVV10 can choose the wrong magnetic order in a metal."]}, "run_times": {"this_property": ["Our DFT code, r²SCAN+rVV10 single point with Bader charges (28 atoms, 144 k-points, spin-polarised): 3.9 min on 16 vCPUs (AMD EPYC)."]}}